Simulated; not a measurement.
{"material": "amorphous SiO₂/largely crystalline HfO₂ with an oxide layer of 50% Ce and 50% Sr", "family": "dipole layers between amorphous silica and largely crystalline hafnia", "design": {"dopant": "Sr", "codopant": "Ce", "share": 50}, "added_cations_1e14_per_cm2": {"Ce": 3.63, "Sr": 3.63}, "method": "Learned potentials made this structure. NEP89 quenched the two films, and PET-MAD relaxed them, and then, with every mass set to 25 u, melted the middle of the stack at 5000 K, held it at 3200 K for 4.5 ps, cooled it to 1400 K in 9 ps and then to 100 K, and relaxed it. r²SCAN at 500 eV (PAW, Γ point, dipole correction) then relaxed it for up to 12 steps, towards 0.12 eV/Å. Atoms tagged 0 stayed where the potentials put them, and those tagged 2 moved as one body. The undoped stacks' and crystalline oxides' values were calculated beforehand in the DFT code, with the same PAW files. A threshold shift is the vacuum step of a blank, which is the same stack with a layer of HfO₂, less this stack's.", "check_against_measurements": "This method missed its check: for six elements, differences between mean shifts were 0.32 V off, where 0.25 was allowed and predicting no change gives 0.44. That supports a large change's direction, and not its size. The other quantities are unchecked. No measured shift was compared for Ce. Measured with Sr alone, in other stacks: the most negative of five caps of unknown dose (Kirsch et al., Applied Physics Letters, 2008), whose shifts were 0.25 to 0.6 V in size (Sivasubramani et al., VLSI Symposium 2007).", "limits": "There is no silicon channel, gate metal or fixed charge, and the layer was put at the interface by hand. The potentials have no explicit long-range electrostatics. PET-MAD's energies favour large dipoles more than r²SCAN's do, so it probably exaggerates differences between layers. The slab's free faces can set its gap. The melt's height is fixed by an assumed volume for each oxide, which the added thickness mostly repeats.", "note": "This is one small glass. Its step scatters from glass to glass by 0.6 to 1.2 V, depending on the layer, so only the mean of many is a prediction. A state's shares are as the DFT code divides it among the atoms, and another division would give other shares.", "zero_of_the_shifts": "The blank only adds HfO₂ to HfO₂, which should shift nothing, yet its vacuum step lies 0.26 ± 0.05 V from that of the stack with no layer, for an unknown cause. So the zero of these shifts is unsure by about that much, and those from the blank were mostly more negative than the measured ones.", "threshold_shift_of_all_cells_V": {"mean": -0.709, "standard_error": 0.071, "cells": 123, "mean_from_the_stack_with_no_layer": -0.44}, "left_out_of_the_mean_because": "the gap was under 0.2 eV", "r2SCAN": {"vacuum_step_hafnia_less_silica_eV": 0.341, "slab_gap_eV": 0.069, "highest_filled_state_shares": {"Si": 0.0, "O": 0.95, "Hf": 0.05, "Ce": 0.0, "Sr": 0.0}, "lowest_empty_state_shares": {"Si": 0.0, "O": 0.04, "Hf": 0.0, "Ce": 0.95, "Sr": 0.0}, "threshold_shift_V": -1.582, "largest_force_left_eV_per_angstrom": 0.092, "dopants": {"Ce": {"effective_coordination_number": 4.83, "oxygen_bond_angstrom": 2.215, "share_of_its_oxygens_on_Si": 0.67, "share_of_its_oxygens_on_Hf": 0.38}, "Sr": {"effective_coordination_number": 4.31, "oxygen_bond_angstrom": 2.495, "share_of_its_oxygens_on_Si": 0.8, "share_of_its_oxygens_on_Hf": 0.2}}, "Si_O_Si_bridges": 38, "oxygens_on_one_Si": 20, "O_O_bonds": 0}, "structure_from_the_learned_potentials": {"cell_angstrom": [10.5, 10.5, 29.0], "elements": "Si Si O O O O Si Si O Si Si Si O O Si O O O O O Si Si Si O Si Si O O Si Si O Si O O O O O Si Si O O O O O O O O O O O Si O Si O O O Si O O O Si O O O O O O O O Si Si O O O O O Hf Hf Hf O O O Hf O O O O O Hf O Hf O Hf O O O O Hf O O Hf O Hf Hf Hf O O Hf Hf O Hf O O O O O Hf O O O O O Hf Hf Hf O Hf O Hf O O O O O O Hf O O O O O Hf O Hf O Ce O Sr Ce Ce O Sr O O O Ce Sr O O O O O O Sr", "tags": "11101110100010000010101010011111000100001110011001001010010111100110010111211111121212222121212112221222111211222212111221212112221111222222112111111111111111111111", "positions_angstrom": [[2.848, 5.968, 15.173], [8.82, 1.95, 9.149], [2.414, 5.745, 9.416], [2.651, 1.291, 7.038], [9.996, 4.495, 15.125], [8.421, 9.439, 12.119], [3.613, 4.624, 9.576], [8.625, 1.405, 5.928], [6.792, 7.331, 12.336], [2.862, 2.906, 6.968], [1.826, 6.92, 8.321], [10.411, 3.842, 5.879], [1.7, 3.035, 15.573], [6.499, 3.457, 7.202], [7.624, 4.631, 7.246], [4.256, 3.054, 6.047], [7.015, 5.874, 6.422], [8.949, 10.359, 5.506], [5.911, 9.639, 11.366], [7.37, 8.236, 5.38], [9.191, 0.392, 11.782], [3.783, 0.12, 7.076], [3.796, 2.668, 11.761], [3.461, 9.398, 6.044], [7.166, 8.62, 11.455], [7.291, 8.768, 8.586], [8.755, 1.414, 7.572], [5.328, 5.232, 12.951], [3.17, 9.002, 15.056], [6.819, 4.198, 9.864], [9.064, 0.65, 10.159], [4.916, 4.112, 14.091], [2.096, 7.242, 5.175], [6.136, 8.044, 7.696], [7.091, 1.838, 5.442], [2.862, 1.38, 11.501], [9.135, 4.276, 6.792], [0.604, 6.722, 5.662], [6.324, 7.329, 6.233], [3.176, 3.6, 8.427], [6.293, 0.862, 16.29], [5.234, 2.396, 11.103], [7.307, 2.6, 9.623], [7.843, 4.937, 8.81], [9.776, 2.42, 5.297], [7.552, 8.03, 9.99], [1.327, 8.102, 9.233], [1.421, 3.504, 6.462], [3.222, 7.095, 7.498], [7.288, 4.785, 11.296], [3.409, 7.758, 6.02], [8.639, 8.682, 7.627], [6.826, 5.734, 12.578], [4.869, 7.239, 5.511], [0.544, 3.211, 13.166], [10.0, 7.893, 5.398], [8.78, 8.806, 5.979], [1.985, 6.061, 16.526], [7.026, 10.352, 8.834], [5.249, 4.725, 9.567], [4.77, 0.412, 16.456], [3.863, 3.047, 13.346], [7.95, 5.43, 13.666], [5.224, 0.85, 6.851], [3.758, 9.966, 8.537], [2.178, 9.319, 16.318], [3.128, 3.99, 11.006], [0.204, 5.249, 5.042], [0.657, 6.54, 7.28], [0.922, 4.024, 14.562], [5.748, 2.313, 6.33], [10.039, 2.922, 9.457], [3.633, 4.22, 17.972], [6.099, 2.421, 20.36], [7.944, 2.399, 23.953], [6.766, 0.616, 18.721], [7.548, 5.887, 18.817], [4.901, 3.973, 19.697], [4.854, 7.596, 19.843], [3.817, 5.738, 20.017], [3.664, 1.575, 16.229], [2.694, 5.904, 23.946], [10.173, 7.688, 19.821], [10.386, 2.402, 23.895], [8.514, 2.169, 15.787], [7.946, 5.898, 23.948], [2.688, 9.403, 23.95], [10.34, 7.655, 21.939], [9.091, 7.651, 23.525], [0.698, 8.259, 18.083], [6.504, 9.399, 22.425], [0.907, 2.382, 20.349], [9.092, 0.648, 23.527], [4.106, 4.942, 15.218], [7.617, 4.146, 22.136], [3.366, 7.577, 18.379], [9.027, 9.403, 20.155], [3.838, 0.65, 23.526], [5.09, 0.649, 21.941], [7.619, 0.647, 22.139], [2.492, 2.574, 17.575], [5.091, 7.648, 21.939], [3.838, 7.652, 23.522], [3.84, 4.151, 23.527], [10.351, 0.715, 19.754], [6.332, 4.227, 18.294], [9.226, 0.111, 17.911], [1.255, 5.904, 22.419], [7.624, 9.282, 18.765], [6.299, 7.617, 18.387], [6.504, 5.898, 22.424], [7.618, 7.65, 22.137], [5.09, 4.15, 21.942], [10.342, 0.65, 21.94], [1.091, 9.449, 20.25], [10.387, 5.903, 23.893], [2.419, 5.732, 18.525], [0.274, 0.265, 12.046], [1.35, 0.726, 18.159], [2.368, 7.655, 22.131], [2.369, 0.654, 22.134], [3.771, 9.42, 20.153], [6.503, 2.396, 22.426], [0.108, 9.857, 16.604], [1.252, 9.404, 22.42], [3.781, 2.136, 19.253], [5.058, 0.62, 19.825], [10.382, 9.404, 23.895], [1.255, 2.403, 22.422], [2.693, 2.403, 23.951], [8.76, 7.525, 18.29], [9.065, 2.339, 19.474], [1.05, 6.022, 20.074], [0.176, 0.569, 15.009], [5.129, 9.399, 23.893], [9.091, 4.148, 23.523], [5.135, 2.399, 23.899], [5.137, 5.903, 23.899], [7.94, 9.4, 23.958], [2.369, 4.152, 22.136], [6.255, 5.883, 20.346], [10.17, 4.086, 19.699], [10.341, 4.149, 21.937], [2.48, 9.374, 18.589], [8.434, 1.443, 12.747], [1.646, 1.121, 13.699], [3.348, 7.43, 14.727], [1.415, 10.303, 9.86], [5.363, 0.575, 9.905], [7.64, 2.399, 17.739], [6.284, 9.28, 20.326], [0.589, 4.345, 10.927], [9.342, 8.74, 15.701], [4.627, 9.656, 15.388], [1.108, 4.039, 18.276], [8.395, 3.318, 14.095], [7.806, 10.339, 14.688], [9.035, 5.861, 20.188], [6.233, 3.362, 14.578], [2.583, 9.744, 13.75], [1.782, 5.35, 14.076], [4.346, 10.308, 17.934], [8.897, 4.543, 18.002], [9.98, 6.511, 16.337]]}, "structure_after_r2SCAN": {"cell_angstrom": [10.5, 10.5, 29.0], "elements": "Si Si O O O O Si Si O Si Si Si O O Si O O O O O Si Si Si O Si Si O O Si Si O Si O O O O O Si Si O O O O O O O O O O O Si O Si O O O Si O O O Si O O O O O O O O Si Si O O O O O Hf Hf Hf O O O Hf O O O O O Hf O Hf O Hf O O O O Hf O O Hf O Hf Hf Hf O O Hf Hf O Hf O O O O O Hf O O O O O Hf Hf Hf O Hf O Hf O O O O O O Hf O O O O O Hf O Hf O Ce O Sr Ce Ce O Sr O O O Ce Sr O O O O O O Sr", "tags": "11101110100010000010101010011111000100001110011001001010010111100110010111211111121212222121212112221222111211222212111221212112221111222222112111111111111111111111", "positions_angstrom": [[2.49, 5.557, 14.92], [8.822, 1.905, 9.165], [2.434, 5.752, 9.426], [2.651, 1.291, 7.038], [9.774, 3.988, 15.095], [8.426, 9.201, 12.018], [3.604, 4.612, 9.589], [8.625, 1.405, 5.928], [6.739, 7.156, 12.322], [2.862, 2.906, 6.968], [1.826, 6.92, 8.321], [10.411, 3.842, 5.879], [1.541, 2.666, 15.354], [6.499, 3.457, 7.202], [7.624, 4.631, 7.246], [4.256, 3.054, 6.047], [7.015, 5.874, 6.422], [8.949, 10.359, 5.506], [5.903, 9.496, 11.393], [7.37, 8.236, 5.38], [9.119, 0.202, 11.736], [3.783, 0.12, 7.076], [3.754, 2.524, 11.649], [3.461, 9.398, 6.044], [7.13, 8.427, 11.421], [7.291, 8.768, 8.586], [8.755, 1.414, 7.572], [5.274, 5.023, 12.938], [2.836, 8.518, 14.724], [6.835, 4.166, 9.865], [9.051, 0.565, 10.121], [4.771, 3.896, 14.035], [2.096, 7.242, 5.175], [6.136, 8.044, 7.696], [7.091, 1.838, 5.442], [2.94, 1.194, 11.268], [9.135, 4.276, 6.792], [0.604, 6.722, 5.662], [6.324, 7.329, 6.233], [3.176, 3.6, 8.427], [5.719, 0.564, 16.002], [5.232, 2.308, 11.039], [7.328, 2.581, 9.611], [7.843, 4.937, 8.81], [9.776, 2.42, 5.297], [7.486, 7.914, 9.93], [1.326, 8.116, 9.203], [1.421, 3.504, 6.462], [3.222, 7.095, 7.498], [7.297, 4.678, 11.329], [3.409, 7.758, 6.02], [8.639, 8.682, 7.627], [6.783, 5.557, 12.641], [4.869, 7.239, 5.511], [0.268, 2.797, 13.035], [10.0, 7.893, 5.398], [8.78, 8.806, 5.979], [1.57, 5.562, 16.229], [7.026, 10.352, 8.834], [5.249, 4.691, 9.604], [4.306, -0.14, 16.17], [3.785, 2.804, 13.239], [7.842, 5.247, 13.79], [5.224, 0.85, 6.851], [3.758, 9.966, 8.537], [1.796, 8.712, 15.965], [3.09, 3.881, 10.97], [0.204, 5.249, 5.042], [0.657, 6.54, 7.28], [0.661, 3.602, 14.408], [5.748, 2.313, 6.33], [10.055, 2.856, 9.485], [3.253, 3.531, 17.678], [5.777, 1.694, 19.986], [7.598, 1.668, 23.641], [6.328, -0.186, 18.312], [7.186, 5.169, 18.516], [4.526, 3.289, 19.417], [4.482, 6.889, 19.543], [3.43, 5.049, 19.71], [3.052, 0.838, 15.826], [2.348, 5.173, 23.634], [9.825, 6.99, 19.495], [10.04, 1.671, 23.584], [8.157, 1.545, 15.583], [7.6, 5.167, 23.636], [2.341, 8.672, 23.638], [9.993, 6.924, 21.627], [8.744, 6.92, 23.213], [0.258, 7.71, 17.716], [6.158, 8.668, 22.113], [0.578, 1.67, 20.021], [8.745, -0.083, 23.216], [3.821, 4.653, 15.086], [7.271, 3.414, 21.824], [2.986, 6.893, 18.074], [8.657, 8.653, 19.868], [3.492, -0.081, 23.214], [4.744, -0.082, 21.629], [7.273, -0.084, 21.827], [2.079, 1.902, 17.395], [4.744, 6.917, 21.627], [3.492, 6.921, 23.21], [3.494, 3.42, 23.215], [9.978, 0.009, 19.497], [5.924, 3.54, 17.993], [8.846, -0.506, 17.701], [0.908, 5.173, 22.107], [7.267, 8.552, 18.482], [5.925, 6.904, 18.088], [6.158, 5.167, 22.112], [7.272, 6.919, 21.825], [4.744, 3.418, 21.63], [9.995, -0.081, 21.628], [0.736, 8.708, 19.94], [10.041, 5.172, 23.581], [2.048, 5.047, 18.203], [0.19, 0.102, 12.013], [0.967, 0.053, 17.892], [2.022, 6.923, 21.819], [2.023, -0.078, 21.822], [3.412, 8.718, 19.826], [6.157, 1.665, 22.114], [-0.256, 9.397, 16.341], [0.905, 8.672, 22.108], [3.409, 1.469, 18.998], [4.688, -0.099, 19.517], [10.036, 8.672, 23.583], [0.908, 1.671, 22.11], [2.347, 1.672, 23.639], [8.398, 6.798, 17.94], [8.68, 1.628, 19.321], [0.684, 5.331, 19.729], [0.081, 0.278, 14.942], [4.783, 8.668, 23.581], [8.745, 3.416, 23.211], [4.789, 1.668, 23.587], [4.79, 5.172, 23.587], [7.593, 8.668, 23.646], [2.023, 3.421, 21.824], [5.886, 5.156, 20.03], [9.794, 3.372, 19.429], [9.994, 3.417, 21.625], [2.099, 8.681, 18.272], [8.196, 1.162, 12.639], [1.59, 0.827, 13.724], [2.95, 6.967, 14.32], [1.331, 10.304, 9.861], [5.308, 0.456, 9.955], [7.229, 1.723, 17.614], [5.921, 8.568, 20.015], [0.544, 4.266, 11.053], [8.893, 8.453, 15.332], [4.329, 9.062, 15.143], [0.725, 3.338, 17.978], [8.153, 2.914, 14.092], [7.22, 9.959, 14.443], [8.665, 5.164, 19.876], [6.043, 3.151, 14.622], [2.39, 9.379, 13.441], [1.473, 4.908, 13.782], [3.874, 9.739, 17.624], [8.476, 3.72, 17.781], [9.496, 6.199, 15.834]]}, "run_times": ["melt and quench of 2 cells with the learned potential PET-MAD, 64 runs (164 atoms): 2,319 to 6,924 s each on 4 vCPUs (AMD EPYC, Intel Xeon).", "r²SCAN relaxation, 128 runs (164 atoms): 512 to 8,379 s each on 16 vCPUs (AMD EPYC, Intel Xeon).", "HSE06 single point, 4 runs (164 atoms): 915 to 1,430 s each on 16 vCPUs (Intel Xeon)."]}